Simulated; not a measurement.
{"material": "amorphous W₈₀Mo₂₀", "nominal_atomic_percent": {"Mo": 20.0, "W": 80.0}, "how_its_cells_were_made": "The learned potential PET-MAD-S 1.6 cooled 6 melts of about 100 atoms (starting temperature 2900 to 3300 K) at 25 to 230 K/ps, with its pressure corrected to DFT's, to 45% of their starting temperature, and then to 300 K in a few ps. VASP, in r²SCAN at one k-point, without spin, then relaxed each glass's atoms and volume at 0 K. So fast a quench leaves more disorder than a real glass has, and the composition may really crystallise or unmix.", "cell": "Number 3 of 5. One cell's values scatter about the glass's.", "atoms_in_the_cell": {"Mo": 20, "W": 80}, "structure": {"method": "A learned potential's quench, relaxed in r²SCAN by VASP.", "cubic_cell_side_angstrom": 11.796, "positions_angstrom": {"Mo": [[2.94, 10.5, 11.06], [0.6, 4.93, 10.97], [1.83, 9.0, 8.93], [11.22, 0.13, 3.37], [4.08, 6.28, 3.38], [2.22, 4.98, 4.43], [11.29, 2.52, 0.1], [10.92, 11.43, 0.62], [11.2, 5.0, 8.35], [1.01, 11.77, 8.58], [10.4, 1.0, 9.8], [5.56, 4.83, 1.76], [0.99, 1.54, 2.04], [6.86, 6.54, 7.18], [11.23, 9.04, 2.43], [5.25, 2.44, 0.27], [8.49, 8.42, 3.18], [10.4, 2.69, 2.81], [11.22, 2.38, 7.42], [3.99, 5.66, 6.38]], "W": [[0.87, 9.62, 4.46], [6.04, 3.97, 7.2], [5.22, 10.3, 6.21], [7.95, 4.87, 8.82], [5.17, 5.97, 9.21], [6.34, 8.91, 8.26], [0.15, 0.1, 5.98], [10.62, 7.86, 4.99], [11.63, 7.55, 9.6], [7.81, 6.38, 1.3], [1.52, 4.12, 6.83], [2.59, 5.56, 1.3], [2.61, 8.29, 1.91], [3.25, 3.03, 2.9], [0.74, 9.29, 11.74], [3.8, 10.11, 3.88], [0.91, 7.04, 6.66], [1.75, 10.76, 1.99], [0.09, 6.81, 0.76], [9.03, 8.8, 8.97], [8.38, 4.09, 3.58], [0.95, 6.96, 3.47], [5.54, 11.63, 10.7], [11.06, 10.3, 9.86], [0.81, 2.58, 4.73], [8.32, 6.47, 4.88], [9.78, 6.85, 7.33], [9.6, 6.23, 10.46], [11.15, 4.9, 5.15], [7.8, 1.51, 10.72], [2.29, 2.97, 0.35], [11.26, 9.35, 7.18], [3.41, 1.41, 9.99], [8.79, 4.29, 6.36], [3.66, 0.7, 1.27], [5.19, 0.55, 4.31], [9.91, 4.71, 0.79], [5.88, 2.79, 9.52], [9.76, 10.54, 4.8], [9.78, 11.51, 7.54], [5.76, 7.88, 5.26], [3.65, 3.55, 8.25], [5.86, 2.55, 2.84], [0.54, 4.32, 2.29], [6.97, 4.62, 11.23], [4.83, 8.83, 10.43], [4.99, 6.83, 0.3], [8.47, 10.69, 10.81], [7.19, 7.47, 10.42], [7.52, 0.02, 5.87], [10.12, 6.28, 2.84], [5.28, 1.2, 7.33], [8.08, 2.85, 1.17], [8.19, 9.13, 6.27], [6.04, 4.98, 4.66], [1.19, 0.51, 11.23], [6.8, 10.29, 3.68], [7.03, 9.19, 0.68], [8.23, 1.02, 3.38], [6.68, 0.28, 1.28], [3.97, 10.86, 8.51], [2.33, 10.13, 6.5], [4.73, 10.11, 1.4], [2.16, 5.86, 8.77], [6.93, 2.48, 5.29], [3.78, 4.52, 10.81], [1.13, 2.89, 9.43], [2.49, 7.29, 10.93], [2.32, 0.51, 4.27], [2.46, 1.31, 7.01], [3.05, 7.92, 5.08], [3.96, 2.88, 5.42], [9.78, 1.83, 5.37], [8.97, 10.66, 1.93], [7.13, 11.41, 8.48], [5.83, 7.87, 2.63], [8.2, 2.02, 7.85], [3.89, 7.94, 7.72], [9.79, 3.48, 10.08], [9.69, 8.42, 0.24]]}}, "density": {"method": "The volume that VASP's r²SCAN gave after the learned potential's quench.", "known_error": "Against 31 measured amorphous metals it was 3% high on average, and its root-mean-square error in a change was 9%.", "g_per_cm3": 16.8}, "resistivity": {"method": "Calculated by the Kubo–Greenwood formula, in r²SCAN without spin, by our plane-wave PAW DFT code, at 500 eV on a shifted 3×3×3 mesh. The formula's delta function is broadened to a half-width of 0.1 eV at 1/e of its height. The conductivity is averaged over the axes. The structure is VASP's relaxed one, with no thermal motion, so the temperature enters only by the Fermi function. Spin–orbit coupling, localisation beyond the cell, and a real sample's impurities, voids and surfaces are left out.", "known_error": "It narrowly missed our bar on 93 measured amorphous metals with under 40% of Mn, Fe and Co. It was about 10% low on average, and the root-mean-square error of the logarithm was 26% (32% among films), against 53% for one constant. By a split made afterwards, the 71 that are based on transition metals give 21% against 28%, with 83% of clearly different pairs in the right order, where our bar is 85%. All ten that measure over 300 µΩ cm came out at 0.4 to 0.7 of that. Only one of the 93 held nitrogen, and none was a boride or phosphide of an early transition metal.", "cautions": ["Some of these results are doubtful; see the notes after them."], "at_300_k_microohm_cm": 133.0, "at_other_broadenings_microohm_cm": {"0.05 eV": 136.0, "0.2 eV": 127.0, "0.4 eV": 120.0}, "notes_on_the_results": {"cautions": ["In this cell, Bragg reflections are stronger than in most of our glasses, and such partial order can lower the resistivity.", "In this cell, the program found no broadening at which the conductivity is level at 300 K.", "Among the checked alloys that were calculated at 100 to 200 µΩ cm, one constant did as well as this method (22%), so a small difference from another such alloy may not be real."]}}, "density_of_states": {"method": "Our sums over the same levels, in r²SCAN without spin, by our plane-wave PAW DFT code, each broadened by exp(−x²/s²) with s = 0.15 eV, and counting both spins.", "known_error": "It wasn't checked against measurements. A measured Sommerfeld coefficient is larger than the bare one, by the electrons' coupling to vibrations and spins.", "at_the_fermi_level_per_ev_and_atom": 0.69}, "run_times": ["r²SCAN ground state and Kubo–Greenwood sums in our DFT code (100 atoms): 413 s on 16 vCPUs (AMD EPYC)."]}